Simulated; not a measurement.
{"material": "amorphous Sn₆₁Ge₂₅In₁₄ oxide", "nominal_atomic_percent": {"Ge": 8.53, "In": 4.78, "O": 65.87, "Sn": 20.82}, "how_its_cells_were_made": "The learned potential PET-MAD-S 1.6 cooled 6 melts of about 101 atoms (starting temperature 3400 to 3700 K) at 74 to 82 K/ps, with its pressure corrected to DFT's, to 45% of their starting temperature, and then to 300 K in a few ps. VASP, in r²SCAN+rVV10 without spin, then relaxed each glass's atoms and volume at 0 K. Springs kept the hot anions from pairing. So fast a quench leaves more disorder than a real glass has, and the composition may really crystallise or unmix.", "cell": "Number 4 of 6. One cell's values scatter about the glass's.", "atoms_in_the_cell": {"Ge": 8, "In": 6, "O": 67, "Sn": 21}, "structure": {"method": "A learned potential's quench, last relaxed in r²SCAN+rVV10 by our DFT code.", "cubic_cell_side_angstrom": 10.84, "positions_angstrom": {"Ge": [[2.39, 0.98, 5.57], [3.25, 5.99, 4.35], [2.27, 6.64, 8.53], [6.74, 7.01, 0.89], [10.15, 3.52, 9.45], [2.1, 2.26, 3.05], [0.76, 7.23, 2.74], [2.67, 8.83, 5.03]], "In": [[1.43, 4.88, 0.58], [0.98, 8.72, 10.37], [5.55, 8.18, 7.77], [7.79, 10.72, 7.3], [4.3, 0.63, 7.85], [9.81, 0.61, 4.67]], "O": [[9.75, 6.67, 7.06], [8.54, 5.08, 4.76], [6.5, 4.17, 3.67], [5.9, 6.52, 6.24], [1.55, 8.23, 8.37], [3.51, 3.28, 3.26], [4.79, 5.96, 3.54], [0.33, 8.44, 1.56], [2.71, 9.4, 0.59], [7.77, 0.67, 5.32], [0.19, 4.48, 5.32], [10.28, 5.21, 9.83], [3.3, 4.67, 5.54], [9.17, 2.57, 3.8], [9.84, 8.31, 9.74], [9.56, 9.55, 6.82], [1.81, 3.33, 9.96], [6.52, 10.54, 10.72], [5.34, 7.83, 0.32], [4.3, 1.08, 5.75], [8.45, 2.88, 6.49], [1.83, 8.69, 3.43], [4.59, 0.11, 1.61], [0.66, 3.32, 2.41], [0.56, 0.51, 5.92], [0.1, 0.76, 2.9], [8.9, 3.82, 1.57], [8.41, 0.65, 1.48], [8.02, 8.49, 0.99], [1.47, 5.49, 7.52], [7.29, 6.91, 2.62], [3.57, 4.36, 0.76], [6.05, 9.78, 6.53], [6.08, 2.73, 1.14], [8.88, 0.21, 9.0], [2.09, 6.02, 3.06], [4.25, 9.22, 4.32], [8.38, 3.08, 9.63], [6.01, 3.7, 6.35], [6.64, 9.96, 3.11], [10.66, 3.36, 7.77], [0.89, 8.49, 5.77], [6.31, 1.33, 8.01], [9.69, 9.43, 3.94], [10.83, 5.78, 1.81], [8.02, 5.08, 7.96], [6.03, 5.33, 1.14], [2.51, 0.54, 3.74], [4.06, 6.65, 8.19], [3.13, 7.21, 5.57], [2.21, 1.44, 1.42], [2.69, 10.09, 6.38], [10.36, 6.8, 3.96], [3.62, 3.91, 8.04], [3.66, 1.37, 9.79], [2.38, 1.85, 7.21], [10.56, 2.27, 10.65], [1.73, 2.54, 4.87], [6.02, 1.55, 3.64], [7.42, 8.21, 8.78], [1.99, 6.56, 10.27], [1.34, 10.74, 8.9], [5.88, 3.93, 9.52], [4.47, 9.62, 8.89], [7.83, 6.09, 10.6], [7.83, 7.82, 4.89], [0.41, 10.69, 0.43]], "Sn": [[1.74, 3.7, 6.66], [7.36, 4.09, 0.25], [6.43, 0.77, 1.72], [7.3, 2.68, 4.77], [8.28, 9.65, 10.2], [9.48, 4.69, 6.57], [4.95, 4.11, 2.31], [6.76, 6.1, 4.43], [7.07, 3.16, 8.02], [4.63, 9.7, 0.07], [1.56, 10.29, 2.11], [8.14, 8.73, 3.0], [1.56, 1.27, 10.31], [0.73, 9.84, 7.28], [8.91, 6.69, 8.98], [9.84, 1.98, 1.73], [3.93, 3.36, 9.93], [5.54, 10.64, 4.71], [10.12, 4.61, 3.41], [9.8, 8.01, 5.52], [4.69, 5.11, 6.94]]}}, "density": {"method": "The volume that VASP's r²SCAN+rVV10 gave after the learned potential's quench.", "known_error": "It was 4% from the measured density (root mean square) in 45 oxide glasses and dense films.", "g_per_cm3": 6.3}, "thermal_conductivity": {"method": "Calculated by the harmonic theory of Allen and Feldman, in r²SCAN+rVV10 without spin, by our plane-wave PAW DFT code. That relaxed the cell's atoms again at its volume, to 0.003 eV/Å, and found its force constants by perturbation theory, at 500 eV and Γ. They were interpolated to 4×4×4 wavevectors, with the long-ranged forces of the Born charges. A mode's diffusivity sums its couplings to the others by the heat flux, and we gave that sum's delta function a Gaussian's standard deviation of 1.1 meV, which is four spacings of the lower half of the modes. The modes have Bose–Einstein statistics, and the structure is frozen at every temperature. Anharmonicity, the long free paths of sound waves, any electrons' heat and a film's interfaces are left out.", "known_error": "It usually reads low, and it failed its check on films. For about 55 bulk oxide glasses at room temperature, it gave a median 0.8 of the measured value, and 0.65 to 1.1 for eight in ten. About a quarter of those were measured as diffusivities, which we multiplied by our own heat capacities. For 19 oxide and nitride films the median was 0.8 too, but that range was 0.5 to 1.6, and it predicted the changes between one laboratory's films no better than assuming none. In–Zn and In–Ga–Zn oxides read 0.45 to 0.75, and no oxide of Hf or Zr could be checked. Other temperatures are nearly unchecked, and the cold values can be much lower still, as Si₃N₄'s was at 100 K.", "at_300_k_w_per_m_k": 0.778, "along_x_y_and_z_at_300_k_w_per_m_k": [0.755, 0.776, 0.804], "by_temperature_w_per_m_k": {"100 K": 0.419, "150 K": 0.561, "200 K": 0.66, "250 K": 0.73, "300 K": 0.778, "400 K": 0.838, "500 K": 0.871, "600 K": 0.891}}, "dielectric_response": {"method": "Perturbation theory in r²SCAN+rVV10 by our DFT code, on a shifted 2×2×2 mesh, with the ions' part from the harmonic modes at Γ. One soft mode can dominate that part in a cell.", "known_error": "These weren't themselves checked against measurements. In 356 oxide cells both constants were a median 2% above those of a method in VASP, whose static constant erred by about 25% against measured oxides. That one was 1.6 to 1.8 times too high for five of nine films with much La or Zr, and only 0.4 to 0.6 of the four highest measured constants, those of Nb₂O₅, SrTa₂O₆, LaLuO₃ and a bismuth borate.", "electronic_dielectric_constant": 4.2, "static_dielectric_constant": 14.3, "mean_born_charges_e": {"Ge": 3.74, "In": 3.4, "O": -2.05, "Sn": 4.14}}, "run_times": ["r²SCAN+rVV10 relaxation, perturbation theory with a field and Allen–Feldman sums in our DFT code (102 atoms): 684 s on 16 vCPUs (AMD EPYC)."]}